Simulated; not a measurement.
{"step": "Al(CH3)F2* → AlF2* + CH3*", "face": "Rh(100)", "about": "Part of a network of reactions for the thermal atomic layer deposition of Rh on itself. The slab was cut from the crystal at rev-vdW-DF2's lattice (a = 3.811 Å), and is 7.6 Å thick, with its lowest 60% of atoms held. In rev-vdW-DF2 its surface energy is 14% above that of the lowest face that was tried, (111). In rev-vdW-DF2's tests of this slab with Cl, CO and an adatom, a finer k-mesh than the energies' moved an energy of adsorption by up to 0.01 eV (0.6%), a wider cell (where the site was the same) by 0.007 eV (0.4%), and more held layers by 0.02 eV (1.1%), where the percentages are of those energies' mean size.", "method": "Plane-wave PAW DFT in our DFT code. rev-vdW-DF2 made the structures and vibrations, from starts that learned potentials proposed, and r²SCAN+rVV10, optB88-vdW and RPBE are single points on those structures. optB88-vdW is close kin to rev-vdW-DF2, so their agreement shows little, and RPBE has no dispersion, so it binds large fragments too weakly. A star marks what is adsorbed. Each fragment is alone in its cell on a clean face, where a film that grows is crowded and rough. Energies are electronic, with no zero-point energy unless they say so. The slab is Rh80, with its lowest 48 atoms held, in a cell of 1.16 nm² by 25 Å, with a dipole correction. Its k-mesh is 2×2 shifted for structures and 3×3 for energies, which are extrapolated from a Gaussian smearing of 0.2 eV. Each energy had a search for lower electronic states. rev-vdW-DF2's also tested for a magnet, and the other methods have spin only where it found one. Wavenumbers are with the slab held still, so by the reduced mass the stretch of a bond to one of its atoms is too low, by up to about half where that atom is much the lighter. Reactants and products are each at their lowest found, and apart, from runs that aren't among those timed here. Free molecules and solids were relaxed in rev-vdW-DF2 too, in cells and meshes of their own, and each method has one cutoff for them and the slab. Atoms count as bonded within 1.22 times the sum of their covalent radii plus 0.1 Å, and hollows of different stacking aren't told apart.", "search": "The learned potential PET-MAD began 18 scans and 40 guesses with the bonds half made, and refined the lowest, which it also tried at 24 other places. Another learned potential climbed from 32 copies of the lowest tops. DFT tried 2 of the lowest paths, and a lower one may exist. Moves between sites and conformers are taken to be faster than the step. One calculator jumped between all these structures, which is the likely cause of any warning on its trajectory's energy.", "known_errors": ["Against 15 barriers of small molecules on Ru, Rh, Ir and NiAl, derived from measurements (three are those of functionals that match molecular beams, one of them RPBE), the mean absolute error was 0.41 eV (46% of the mean size) in rev-vdW-DF2, 0.50 (55%) in r²SCAN+rVV10, 0.35 (39%) in optB88-vdW and 0.16 (18%) in RPBE. On average rev-vdW-DF2 put the 7 from the gas 0.56 eV (77%) too low, the 5 splittings on the surface 0.29 eV (31%) too low and the 3 recombinations 0.28 eV (22%) too high. In rev-vdW-DF2, 29 differences between them of over 0.2 eV (0.87 on average) were 58% off, and 86% had the right sign. So rev-vdW-DF2 missed our pass mark (0.2 eV and 25%, with differences under 50% off and 85% right in sign). RPBE met it. Trends between faces are barely tested. No measured case had a halogen, a precursor or a large ligand, or was on Mo or a silicide.", "In all 26 whole reactions that were checked against tabulated enthalpies (of metal halides, carbonyls and RuO₄), all four methods put the way from the gaseous precursor to the film too far uphill, by a mean 1.6 to 1.9 eV a molecule (47% to 57% of the mean size). Their spread doesn't show this error, and how it's shared among the steps is unknown.", "A random 162 steps were searched again on PET-MAD alone, about three times as hard and from another seed. In rev-vdW-DF2 its top was over 0.1 eV lower (about 14% of a typical barrier) in 24, and that much higher in 11. Only 10 of the lower ones were converged saddles that lead to the products, and those were at most 0.5 eV lower.", "As a test of the program alone, VASP made r²SCAN+rVV10 single points on the same structures for 1099 steps of smaller fragments without spin. Its barriers differed from our DFT code's by a mean 0.004 eV (0.6% of their mean size), and by at most 0.03."], "outcome": "On the lowest proposed path DFT found no saddle, and its start relaxed straight to the products. The top is no stationary point: DFT relaxed it with its reacting coordinates held where PET-MAD's path was highest, and with springs on any other bond within the adsorbate that was about to part.", "reaction_energy_eV": {"rev-vdW-DF2": -0.64, "r²SCAN+rVV10": -0.69, "optB88-vdW": -0.5, "RPBE": -0.42, "range": "0.27 eV, 48% of their mean size (0.19 eV without RPBE)", "signs": "agree"}, "in_rev-vdW-DF2": {"apart": {"Al(CH3)F2*": "Al to 3 Rh; F to 1 Rh (×2)", "AlF2*": "Al to 4 Rh; F to 1 Rh", "CH3*": "C to 2 Rh; H to 1 Rh"}, "along_the_path": {"top": {"eV_against_the_top_on_the_structures_mesh": 0.0, "parting_Al1–C2_Å": 2.76, "bonded": "Al to 4 Rh; C to 1 Rh; F to 1 Rh"}, "after": {"eV_against_the_top_on_the_structures_mesh": -0.17, "parting_Al1–C2_Å": 3.1, "bonded": "Al to 4 Rh; C to 2 Rh; H to 1 Rh; F to 1 Rh"}}, "at_the_top": {"bonds_to_the_slab_Å": {"Al1–Rh(s)": [2.59, 2.6, 2.71, 2.79], "C2–Rh(s)": [2.12], "F7–Rh(s)": [2.38]}, "own_bonds_Å": {"C2–H3": 1.1, "C2–H4": 1.1, "C2–H5": 1.1, "Al1–F6": 1.67, "Al1–F7": 1.73}, "bader_charge_e": 0.37, "bader_charges_e": {"Al1": 2.22, "C2": -0.25, "H3": 0.04, "H4": 0.01, "H5": 0.04, "F6": -0.87, "F7": -0.83}, "work_function_eV": {"clean": 5.37, "with_it": 5.84}, "d_band_centre_of_the_bonded_atoms_when_clean_eV": -1.69, "largest_move_of_a_slab_atom_Å": 0.15, "wavenumbers_cm-1": "61i 70 75 76 94 105 122 168 182 287 426 627 637 674 791 1148 1372 1392 2870 2953 3003", "structure_Å": "Al1 0.00 0.00 1.90; C2 -1.93 -1.96 2.14; H3 -2.15 -1.06 2.74; H4 -2.85 -2.58 2.14; H5 -1.12 -2.54 2.61; F6 -0.60 0.78 3.24; F7 1.13 -1.21 2.39; Rh(s) -1.37 -1.54 0.14; Rh(s) -1.33 1.15 -0.01; Rh(s) 1.38 -1.57 0.05; Rh(s) 1.35 1.16 -0.01"}}, "notes": ["Another path has a saddle in rev-vdW-DF2, at +0.59 eV from this top.", "No barrier was sought between the gas and its adsorbed state.", "In rev-vdW-DF2, r²SCAN+rVV10, optB88-vdW, RPBE the top lies below the reactants or the products, so the barrier is at least the rise to the higher of those."], "run_times": ["a search for a fragment's poses with the learned potential PET-MAD (87 atoms): 1,094 s on 16 vCPUs (Intel Xeon).", "a search for a step's saddles with the learned potential PET-MAD (87 atoms): 794 s on 16 vCPUs (AMD EPYC).", "rev-vdW-DF2 search for a saddle and its ends in our DFT code, with the learned potential PET-MAD choosing the steps, 2 runs (87 atoms): 296 to 1,814 s each on 16 vCPUs (AMD EPYC, Intel Xeon).", "rev-vdW-DF2 relaxation of a slab in our DFT code (80 atoms): 67 s on 16 vCPUs (Intel Xeon).", "rev-vdW-DF2 single point on a slab in our DFT code, with a search for lower electronic states, 3 runs (80 to 87 atoms): 36 to 509 s each on 16 vCPUs (AMD EPYC).", "r²SCAN+rVV10 single point on a slab in our DFT code, with a search for lower electronic states, 2 runs (80 to 87 atoms): 157 to 212 s each on 16 vCPUs (AMD EPYC).", "optB88-vdW single point on a slab in our DFT code, with a search for lower electronic states, 2 runs (80 to 87 atoms): 129 to 167 s each on 16 vCPUs (Intel Xeon).", "RPBE single point on a slab in our DFT code, with a search for lower electronic states, 2 runs (80 to 87 atoms): 111 to 153 s each on 16 vCPUs (Intel Xeon).", "searches for saddles and their ends with a learned potential, and not DFT (87 atoms): 10 s on one shared H100.", "rev-vdW-DF2 force constants of an adsorbate by finite differences in our DFT code, 2 runs (87 atoms): 990 to 1,447 s each on 16 vCPUs (Intel Xeon)."]}